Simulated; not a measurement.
{"formula": "Tl5I3Br2", "space_group": "C2/m", "property": "electric field gradients and quadrupole couplings", "method": {"name": "r²SCAN+rVV10", "program": "dft", "known_error": "In our tests on 74 crystals, 83 quadrupole couplings of various elements lay typically 10% from the measured ones, and within 25% four times in five, though small ones can be far off."}, "notes": ["The gradients are for atoms at rest. Vzz is the tensor's principal value of largest size. A coupling is the size of eQVzz/h, for the isotope's tabulated quadrupole moment Q (Stone, IAEA, INDC(NDS)-0833, 2021). A site's number counts its element's sites in the structure's order.", "Spin–orbit coupling is left out, which can move the gradients at and beside Tl and I. In our tests it moved some heavy elements' by next to nothing, and Bi's in Bi₂Se₃ by over half.", "We haven't compared a gradient at Tl1, Tl2 and Tl3 with measurement, so the known error doesn't cover it.", "The remaining notes are on the crystal's structure and ground state.", "Without spin–orbit coupling, the gap in r²SCAN+rVV10 of a halide of Tl or Pb is typically about 10% too narrow.", "With spin–orbit coupling a gap in r²SCAN+rVV10 is usually too narrow, so it needn't be nearer the real one than the gap without."], "structure": {"cell": {"a": 16.024, "b": 4.85, "c": 11.555, "beta": 118.93}, "sites": [["Tl", "2a", 0, 0, 0], ["Tl", "4i", 0.1942, 0, 0.8185], ["Tl", "4i", 0.4039, 0, 0.6147], ["I", "2c", 0, 0, 0.5], ["I", "4i", 0.2118, 0, 0.2991], ["Br", "4i", 0.4042, 0, 0.092]], "relaxed_in": "r²SCAN+rVV10", "starting_structure": "a calculated one from the Alexandria database"}, "values": {"sites": {"Tl1": {"Vzz_1e21_V_per_m2": 3.34, "asymmetry": 0.76}, "Tl2": {"Vzz_1e21_V_per_m2": 1.04, "asymmetry": 0.49}, "Tl3": {"Vzz_1e21_V_per_m2": -0.75, "asymmetry": 0.79}, "I1": {"Vzz_1e21_V_per_m2": 3.35, "asymmetry": 0.54, "isotope": "127I", "quadrupole_coupling_size_MHz": 55.7, "highest_NQR_line_MHz": 15.9}, "I2": {"Vzz_1e21_V_per_m2": 1.15, "asymmetry": 0.08, "isotope": "127I", "quadrupole_coupling_size_MHz": 19.2, "highest_NQR_line_MHz": 5.75}, "Br": {"Vzz_1e21_V_per_m2": -2.07, "asymmetry": 0.1, "Vzz_axis": "along c", "isotope": "79Br", "quadrupole_coupling_size_MHz": 15.5, "highest_NQR_line_MHz": 7.75}}}, "ground_state": {"method": "r²SCAN+rVV10", "program": "dft", "energy_above_hull_meV_per_atom": 27, "magnetic_order": "none"}, "notes_on_the_results": {"notes": ["By Löwdin's projections, Br's p orbital along the axis of Vzz holds 1.80 electrons, and the two across it 1.78 each on average. These counts move charge from anions to cations, so they compare only between sites with like neighbours, and to about 0.03 electron. In our tests an imbalance of under 0.2 electron followed the gradient poorly."]}, "run_times": {"this_property": ["r²SCAN+rVV10 single point with electric field gradients (10 atoms, 108 k-points): 13 s on 16 vCPUs (Intel Xeon).", "r²SCAN+rVV10 single point (10 atoms, 108 k-points): 15 s on 16 vCPUs (Intel Xeon).", "Together these used 7.5 vCPU-minutes."]}}